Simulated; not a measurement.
{"formula": "LaAu2Si", "space_group": "Cmcm", "property": "optical response and colour of a metal", "method": {"name": "r²SCAN", "program": "dft", "known_error": "In our tests on 21 metals, its reflectance near 633 nm missed the measured one by 4 percentage points in the median, but by 19 to 28 in copper, TiN and AuAl₂, and in an earlier test by 38 in VN."}, "notes": ["The spectrum is that of independent particles, without local fields or spin–orbit coupling. The free electrons' damping isn't calculated, but taken as 0.1 eV. The transitions between bands are smeared by 0.1 eV, and their lifetimes, which would smooth peaks and dips, are left out.", "A reflectance is a flat surface's at normal incidence, and the colour is that of its mirror reflection in daylight. They and ε are means over polarisations. The film is free-standing and has that mean ε, and the sunlight is AM1.5G. The sphere is far smaller than the wavelength, and a value for a range is a mean over photon energy. The dip is the lowest clear local minimum from 390 to 750 nm, and its place is only rough.", "r²SCAN puts the filled d bands of Au too high, so any transitions from them begin too low, in a true metal by some tenths of an eV. r²SCAN misplaces the f levels of La, so the transitions from or to them are unreliable.", "The lowest plasmon is taken as the first energy at which ε₁ rises through zero with an ε₂ under 2, or under 5 if that zero is sharp. The strongest peak of energy loss can lie far higher. Over 8 eV ε₁ often grazes zero, so the plasmon can be many eV wide, and another zero could have counted. Its energy hasn't been tested against measurement."], "structure": {"cell": {"a": 4.346, "b": 10.834, "c": 7.108}, "sites": [["La", "4c", 0, 0.066, 0.25], ["Au", "8f", 0, 0.3605, 0.052], ["Si", "4c", 0, 0.7792, 0.25]], "relaxed_in": "r²SCAN", "starting_structure": "a calculated one from the Alexandria database"}, "values": {"unscreened_plasma_energy_of_free_electrons_eV": 3.86, "least_unscreened_plasma_energy_over_polarisations_eV": 3.39, "polarisation_of_plasmon_and_onset": "along a", "lowest_plasmon_eV": 12.99, "interband_onset_eV": null, "reflectance_percent": {"450 nm": 55, "550 nm": 53, "633 nm": 52, "650 nm": 52}, "permittivity_at_633_nm": {"ε1": 4.3, "ε2": 20}, "dip_in_reflectance": {"wavelength_nm": 750, "reflectance_percent": 50}, "interband_ε2": {"0.5 eV": 38, "0.75 eV": 31, "1 eV": 27, "1.25 eV": 18, "1.5 eV": 21, "2 eV": 20, "3 eV": 12, "5 eV": 7.8}, "colour_CIELAB": {"L*": 78, "a*": -1, "b*": -1, "C*": 2}, "sunlight_absorbed_by_an_opaque_piece_percent": 45, "daylight_through_a_10_nm_film_percent": 21, "width_of_hyperbolic_range_eV": 0.0, "absorption_of_a_small_sphere_in_water_um2_per_um3": {"400 to 700 nm": 15, "700 to 1350 nm": 6.0}, "mean_interband_ε2_from_800_to_2500_nm": 26}, "ground_state": {"method": "r²SCAN", "program": "dft", "energy_above_hull_meV_per_atom": 119, "magnetic_order": "none"}, "notes_on_the_results": {"notes": ["The free electrons' plasma energy is 3.86 eV (4.6 along a, 3.5 along b and 3.4 along c). The plasmon is given for light polarised along a, where the crystal conducts best. That polarisation's ε₁ first rises through zero at 1.22 eV, but with an ε₂ of 14 that is too damped to count as a plasmon. The lowest zero that is sharp, or has little loss, is the plasmon at 12.99 eV.", "For light polarised along a, the ε₂ of the transitions between bands is already over 1 at 0.3 eV, the lowest energy that is looked at, so no onset is given. A clear window, in which it stays under 1 just above the plasmon, is looked for only where the plasmon lies under 5 eV.", "At 633 nm, by axis, ε is 6.0 + 19i along a, −2.6 + 21i along b and 9.4 + 20i along c. Depending on the polarisation, it reflects 49% along a, 57% along b and 49% along c, a contrast of 8 points.", "The absorption of a small sphere of it in water has no strong, clear peak between 0.5 and 5 eV, but rises to 57 μm² per μm³ by 5 eV. The sphere's plasmon needs ε₁ near −3.5 and a small ε₂.", "From 3.59 eV to 5.79 eV, ε₁ is negative for one polarisation and positive for another, and that is the widest of several such stretches. But to count as hyperbolic it has to be larger in size than ε₂ in both, and no such range is 0.05 eV wide. Within that stretch it comes nearest at 4.83 eV, where ε is −1.8 + 10i along a, 1.3 + 7.4i along b and −0.09 + 6.6i along c."]}, "run_times": {"this_property": ["r²SCAN single point with independent-particle optics (8 atoms, 360 k-points, 127 bands, k·p interpolation between the k-points): 1.8 min on 4 vCPUs (Intel Xeon)."]}}